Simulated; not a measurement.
{"formula": "PdCuZn3", "space_group": "Pnma", "property": "electric field gradients and quadrupole couplings", "method": {"name": "r²SCAN", "program": "our DFT code", "known_error": "In our tests on 74 crystals, 83 quadrupole couplings of various elements lay typically 10% from the measured ones, and within 25% four times in five, though small ones can be far off."}, "notes": ["The gradients are for atoms at rest. Vzz is the tensor's principal value of largest size. A coupling is the size of eQVzz/h, for the isotope's tabulated quadrupole moment Q (Stone, IAEA, INDC(NDS)-0833, 2021). A site's number counts its element's sites in the structure's order.", "The gradient at Pd is what is left of large parts that cancel. In our repeats of gradients over 0.3 × 10²¹ V/m² that passed our other checks, our DFT code's and VASP's sizes differed by over a quarter at 3 of 36 sites of Pd and 12 of 55 of Pt."], "caution": "Some of these results are doubtful; see the notes after them.", "structure": {"cell": {"a": 5.276, "b": 3.837, "c": 13.22}, "sites": [["Pd", "4c", 0.0764, 0.25, 0.1552], ["Cu", "4c", 0.1383, 0.25, 0.5461], ["Zn", "4c", 0.0772, 0.25, 0.3576], ["Zn", "4c", 0.141, 0.25, 0.9543], ["Zn", "4c", 0.1691, 0.25, 0.7458]], "relaxed_in": "r²SCAN", "starting_structure": "a calculated one from the Alexandria database"}, "values": {"sites": {"Pd": {"Vzz_1e21_V_per_m2": -0.99, "asymmetry": 0.91, "isotope": "105Pd", "quadrupole_coupling_size_MHz": 15.8, "highest_NQR_line_MHz": 4.24}, "Cu": {"Vzz_1e21_V_per_m2": 1.97, "asymmetry": 0.23, "Vzz_axis": "at 52° to its shortest bond (to Zn)", "isotope": "63Cu", "quadrupole_coupling_size_MHz": 10.5, "highest_NQR_line_MHz": 5.28}, "Zn1": {"Vzz_1e21_V_per_m2": 2.27, "asymmetry": 0.23, "isotope": "67Zn", "quadrupole_coupling_size_MHz": 6.7, "highest_NQR_line_MHz": 1.99}, "Zn2": {"Vzz_1e21_V_per_m2": 1.03, "asymmetry": 0.05, "isotope": "67Zn", "quadrupole_coupling_size_MHz": 3.03, "highest_NQR_line_MHz": 0.908}, "Zn3": {"Vzz_1e21_V_per_m2": 3.57, "asymmetry": 0.02, "isotope": "67Zn", "quadrupole_coupling_size_MHz": 10.5, "highest_NQR_line_MHz": 3.16}}}, "ground_state": {"method": "r²SCAN", "program": "our DFT code", "energy_above_hull_meV_per_atom": 15, "magnetic_order": "none"}, "notes_on_the_results": {"notes": ["At Cu, a coarser mesh of k-points changes the gradient by 6%.", "By Löwdin's projections, Cu's d orbitals hold 9.83 electrons, and dxy + dx²−y² − (dxz + dyz)/2 − dz² is 0.00, with z along the axis of Vzz. These counts move charge from anions to cations, so they compare only between sites with like neighbours, and to about 0.03 electron. A positive imbalance makes Vzz more positive, but uneven p orbitals, which aren't counted, often outweigh it.", "At Pd, Zn1, Zn2 and Zn3, a coarser mesh of k-points may change the gradient by up to a quarter, or by 0.04 × 10²¹ V/m² where it is small.", "Where the asymmetry is near 1, Vzz's sign and axis say little."]}, "run_times": {"this_property": ["Our DFT code, r²SCAN single point with electric field gradients, 2 runs (20 atoms): 12 s (336 k-points) and 61 s (720 k-points) on 16 vCPUs.", "Our DFT code, r²SCAN single point (20 atoms, 360 k-points): 43 s on 16 vCPUs (Intel Xeon).", "Together these used 31 vCPU-minutes."]}}